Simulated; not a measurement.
{"formula": "Mn3Ni2RhP3", "space_group": "Amm2", "property": "surface energy and work function", "of": {"face": "(1 3 1)", "terminations": ["NiP, with Mn at 0.36 Å beneath it as cut", "2 P, with 2 Mn at 0.19 Å beneath it as cut"]}, "method": {"name": "r²SCAN on a slab", "program": "dft", "known_error": "In our r²SCAN tests on four faces of Fe and Ni, work functions were 0.25 to 1.0 eV too low, and Fe's mean surface energy matched measurement; other magnets' are untested."}, "notes": ["The slab was started in the crystal's magnetic order, and no other was tried at the face.", "The surface stress is rough: in our test on one face of a metal, it went from 0.8 to 1.9 N/m with the mesh and the thickness.", "The moments are sizes, for each element's outermost atoms, however deep those lie. Each is within a sphere whose radius is about 0.4 of its atom's shortest bond, so a change in that bond at the face changes the value by that alone.", "The slab's two sides differ, so its energy and stress are their means, and any pair of numbers is in the order of the terminations.", "The slab is bare and stoichiometric. A learned potential (PET-OMat) chose its cut and starting positions, from which r²SCAN relaxed it, with its middle held. A reconstruction may have been missed, and no other thickness was tried.", "The remaining notes are on the crystal's structure and ground state.", "r²SCAN can give a metal moments that are too large, or that the real one lacks, and can choose the wrong order.", "r²SCAN's large moments on Mn made several metals' volumes over 5% too large in our tests."], "caution": "The crystal's structure or ground state is in some doubt; see the notes after the results.", "values": {"mean_surface_energy_J_per_m2": 1.21, "work_function_eV": [4.63, 4.5], "mean_tensile_surface_stress_averaged_over_directions_N_per_m": 1.9, "outer_atoms_move_out_from_slab_middle_A": [{"P": 0.04, "Ni": -0.21}, {"P": -0.02}], "moment_within_spheres_of_topmost_atoms_μB": [{"Mn": 3.98}, {"Mn": 3.75}], "their_moment_within_spheres_in_the_crystal_μB": [{"Mn": 3.61}, {"Mn": {"least": 3.2, "greatest": 3.61}}]}, "structure": {"cell": {"a": 3.516, "b": 10.459, "c": 6.091}, "sites": [["Mn", "2a", 0, 0, 0], ["Mn", "4d", 0, 0.2079, 0.4068], ["Ni", "4e", 0.5, 0.133, 0.7322], ["Rh", "2b", 0.5, 0, 0.3599], ["P", "2a", 0, 0, 0.6209], ["P", "4e", 0.5, 0.1648, 0.0983]], "relaxed_in": "r²SCAN", "starting_structure": "a calculated one, made by putting other elements into a structure from the Materials Project or the Crystallography Open Database and relaxing it with the learned potential PET-OMat", "slab": {"atoms": 90, "thickness_A": 11.5, "surface_cell": {"a": 9.28, "b": 10.53, "gamma": 89.7}}}, "ground_state": {"method": "r²SCAN", "program": "dft", "energy_above_hull_meV_per_atom": 14, "magnetic_order": "antiferromagnetic"}, "notes_on_the_results": {"notes": ["The cut breaks 14.3 Mn–P (2.49 to 2.61 Å), 12.3 Mn–Ni (2.64 to 2.77 Å), 6.1 Mn–Rh (2.81 Å), 6.1 Ni–P (2.27 to 2.34 Å), 4.1 Rh–P (2.35 to 2.37 Å), 2.0 Ni–Ni (2.78 Å) and 2.0 Ni–Rh (2.66 Å) bonds per nm², for the two new faces together.", "The remaining notes are on the crystal's structure and ground state.", "Against the structure on which the magnetic orders were first compared, the lowest one's relaxation strains the crystal by up to 1.3% and shifts atoms by up to 0.07 Å."]}, "run_times": {"this_property": ["The learned potential PET-OMat, first guess at the structure, which DFT may not use (18 atoms): 11 s on 4 vCPUs (AMD EPYC).", "The learned potential PET-OMat, screening and relaxations of candidate slabs, 4 runs: from 97 s (at most 111 atoms, 1 face) to 3.1 min (at most 96 atoms, 11 faces) on 16 vCPUs, summing to 8.7 min.", "r²SCAN relaxation in a fixed cell, 3 runs (spin-polarised, cell with vacuum): from 2.9 min (36 atoms, 36 k-points, 5 steps) to 8.2 min (90 atoms, 16 k-points, 5 steps) on 16 vCPUs (Intel Xeon), summing to 14 min.", "r²SCAN single point, 6 runs (spin-polarised): from 2.7 min (18 atoms, 936 k-points) to 16 min (90 atoms, 36 k-points, cell with vacuum) on 16 vCPUs (Intel Xeon), summing to 41 min.", "Together these used 17 vCPU-hours.", "These runs were for 3 cuts of its faces together."]}}